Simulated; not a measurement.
{"formula": "Rb3NaOs2O8", "space_group": "P-3m1", "property": "magnetic ground state among collinear orders", "method": {"name": "r²SCAN", "program": "dft", "known_error": "On insulators without a U in our tests, it told rightly whether a magnet has a net moment or is an antiferromagnet in 124 of 135, missed measured ordered moments by 0.4 μB on average, and gave an order to 9 of 22 that really have none. Its competing phases and elements may have used any of our builds. Put on one zero, their energies agreed within 0.13 meV per atom in nine of ten, but about one magnetic run in fifty ended in another state."}, "notes": ["The moments are spins alone, and a site's is that within a sphere whose radius is about 0.4 of its atom's shortest bond. That holds only a third to three quarters of a 4d or 5d ion's spin.", "A label such as O1 counts that element's sites, in the structure's order.", "The values with spin–orbit coupling rest on a further run, with no atom moved and the spins started along c. All the others leave it out.", "With spin–orbit coupling a gap in r²SCAN is usually too narrow, so it needn't be nearer the real one than the gap without.", "The magnetic orders were compared without spin–orbit coupling, which is strong on Os, and can change which is lowest."], "caution": "Some of these results are doubtful; see the notes after them.", "structure": {"cell": {"a": 6.072, "c": 7.948}, "sites": [["Rb", "1a", 0, 0, 0], ["Rb", "2d", "1/3", "2/3", 0.3501], ["Na", "1b", 0, 0, 0.5], ["Os", "2d", "1/3", "2/3", 0.7863], ["O", "2d", "1/3", "2/3", 0.0085], ["O", "6i", 0.1768, 0.8232, 0.6938]], "relaxed_in": "r²SCAN", "starting_structure": "a calculated one, made by putting other elements into a structure from the Materials Project or the Crystallography Open Database and relaxing it with the learned potential PET-OMat"}, "values": {"magnetic_order": "antiferromagnetic", "kind_of_order_is_decided_in_this_method": true, "net_moment_μB_per_formula_unit": 0.0, "site_moments_μB": {"Os": [0.65, -0.65], "O1": [0.14, -0.14], "O2": [0.19, -0.19]}, "with_spin_orbit": {"sizes_of_spin_moments_μB": {"Os": 0.64, "O": 0.17}}, "without_it_on_the_same_k_points": {"sizes_of_spin_moments_μB": {"Os": 0.65, "O": 0.17}}, "list_of_orders": [{"order": "spins opposed in 1/3 of the Os–Os pairs at 4.88 Å and 2/3 at 5.74 Å", "energy_meV_per_magnetic_atom": -5.6}, {"order": "the ground state's order (spins opposed in 2/3 of the Os–Os pairs at 4.88 Å and 2/3 at 5.74 Å)", "energy_meV_per_magnetic_atom": -5.5}, {"order": "spins opposed in 2/3 of the Os–Os pairs at 4.88 Å and 1/3 at 5.74 Å", "energy_meV_per_magnetic_atom": -4.8}, {"order": "spins opposed in 1/3 of the Os–Os pairs at 4.88 Å and 1/3 at 5.74 Å", "energy_meV_per_magnetic_atom": -4.7}, {"order": "spins opposed in all of the Os–Os pairs at 4.88 Å and all at 5.74 Å", "energy_meV_per_magnetic_atom": -2.5}, {"order": "parallel spins", "energy_meV_per_magnetic_atom": 0}]}, "ground_state": {"method": "r²SCAN", "program": "dft", "energy_above_hull_meV_per_atom": 53}, "notes_on_the_results": {"notes": ["By their coarse meshes of k-points, the list's energies can be several meV off.", "Spins are opposed in 2/3 of the Os–Os pairs at 4.88 Å and in 2/3 at 5.74 Å. The spins form alternating (102) layers, 3.2 Å apart.", "This is the lowest state found from nine collinear starts. The list's distances and energies, per Os, are from rougher runs with fewer k-points, on the structure relaxed from parallel spins. With the full k-points, and relaxed only where that promised a gain, this state lies 5.5 meV per Os below parallel spins. Relaxing this order promised next to no gain, so its structure is the one to which the parallel start relaxed. The list leaves out further states, from −2.4 up.", "Without a U, the gap in r²SCAN of a compound with moments on an open d shell can be several times too narrow."]}}